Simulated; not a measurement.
{"formula": "AgMnOTe", "space_group": "P4/nmm", "property": "Bader charges", "method": {"name": "r²SCAN, with Bader's analysis of the density", "program": "our DFT code", "known_error": "In our tests on over 100 crystals, our DFT code's and VASP's mean charges of an element differed by 0.01 e in the median, and by about 0.3 e at most, in perchlorates, where our DFT code's match a calculation with all the electrons."}, "notes": ["A Bader charge is not an oxidation state: in a salt it's usually smaller, and in an alloy it also counts how the atoms share the space.", "Our own script averages the atoms' charges, and gives any maximum of the density on a bond between two like atoms of a non-metal or metalloid to those atoms.", "Electrons between the atoms, as in an electride, count as an atom's unless the density has a maximum there.", "The values leave out spin–orbit coupling.", "The remaining notes are on the crystal's structure and ground state.", "r²SCAN can give a metal moments that are too large, or that the real one lacks, and can choose the wrong order."], "values": {"mean_charges_e": {"Ag": 0.21, "Mn": 1.51, "O": -1.31, "Te": -0.41}, "mean_basin_volumes_Å3": {"Ag": 21.7, "Mn": 11.2, "O": 14.3, "Te": 32.3}}, "structure": {"origin_choice": 2, "cell": {"a": 3.958, "c": 10.156}, "sites": [["Ag", "2c", 0.25, 0.25, 0.3655], ["Mn", "2c", 0.25, 0.25, 0.9564], ["O", "2a", 0.75, 0.25, 0], ["Te", "2c", 0.25, 0.25, 0.6769]], "relaxed_in": "r²SCAN", "starting_structure": "a calculated one from the Open Quantum Materials Database"}, "ground_state": {"method": "r²SCAN", "program": "our DFT code", "energy_above_hull_meV_per_atom": 81, "magnetic_order": "antiferromagnetic"}, "run_times": {"this_property": ["Our DFT code, r²SCAN single point with Bader charges (8 atoms, 588 k-points, spin-polarised): 82 s on 4 vCPUs (AMD EPYC)."]}}